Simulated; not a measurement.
{"formula": "La2Ni3AgSb4", "space_group": "P-4m2", "property": "electric field gradients and quadrupole couplings", "method": {"name": "r²SCAN", "program": "our DFT code", "known_error": "In our tests on 74 crystals, 83 quadrupole couplings of various elements lay typically 10% from the measured ones, and within 25% four times in five, though small ones can be far off."}, "notes": ["The gradients are for atoms at rest. Vzz is the tensor's principal value of largest size. A coupling is the size of eQVzz/h, for the isotope's tabulated quadrupole moment Q (Stone, IAEA, INDC(NDS)-0833, 2021). A site's number counts its element's sites in the structure's order.", "Spin–orbit coupling is left out, which can move the gradients at and beside Sb. In our tests it moved some heavy elements' by next to nothing, and Bi's in Bi₂Se₃ by over half."], "caution": "Some of these results are doubtful; see the notes after them.", "structure": {"cell": {"a": 4.573, "c": 10.208}, "sites": [["La", "2g", 0, 0.5, 0.2499], ["Ni", "1a", 0, 0, 0], ["Ni", "2g", 0, 0.5, 0.6126], ["Ag", "1b", 0.5, 0.5, 0], ["Sb", "1c", 0.5, 0.5, 0.5], ["Sb", "1d", 0, 0, 0.5], ["Sb", "2g", 0, 0.5, 0.859]], "relaxed_in": "r²SCAN", "starting_structure": "a calculated one from the Alexandria database"}, "values": {"sites": {"La": {"Vzz_1e21_V_per_m2": -1.29, "asymmetry": 0.89, "isotope": "139La", "quadrupole_coupling_size_MHz": 6.41, "highest_NQR_line_MHz": 1.26}, "Ni1": {"Vzz_1e21_V_per_m2": 0.76, "asymmetry": 0.0, "isotope": "61Ni", "quadrupole_coupling_size_MHz": 2.97, "highest_NQR_line_MHz": 1.49}, "Ni2": {"Vzz_1e21_V_per_m2": -0.68, "asymmetry": 0.68, "isotope": "61Ni", "quadrupole_coupling_size_MHz": 2.65, "highest_NQR_line_MHz": 1.42}, "Ag": {"Vzz_1e21_V_per_m2": -1.08, "asymmetry": 0.0}, "Sb1": {"Vzz_1e21_V_per_m2": -19.2, "asymmetry": 0.0, "Vzz_axis": "along c", "isotope": "121Sb", "quadrupole_coupling_size_MHz": 252, "highest_NQR_line_MHz": 75.5}, "Sb2": {"Vzz_1e21_V_per_m2": -19.4, "asymmetry": 0.0, "Vzz_axis": "along c", "isotope": "121Sb", "quadrupole_coupling_size_MHz": 255, "highest_NQR_line_MHz": 76.4}, "Sb3": {"Vzz_1e21_V_per_m2": -2.17, "asymmetry": 0.33, "Vzz_axis": "at right angles to c", "isotope": "121Sb", "quadrupole_coupling_size_MHz": 28.5, "highest_NQR_line_MHz": 8.38}}}, "ground_state": {"method": "r²SCAN", "program": "our DFT code", "energy_above_hull_meV_per_atom": 44, "magnetic_order": "none"}, "notes_on_the_results": {"notes": ["By Löwdin's projections, Sb1's p orbital along the axis of Vzz holds 1.32 electrons, and the two across it 1.11 each on average; Sb2's p orbital along the axis of Vzz holds 1.32 electrons, and the two across it 1.11 each on average; Sb3's p orbital along the axis of Vzz holds 1.30 electrons, and the two across it 1.29 each on average. These counts move charge from anions to cations, so they compare only between sites with like neighbours, and to about 0.03 electron. In our tests such counts followed large changes of a gradient, but not always those of about 10%.", "The gradient at Ni1 and Ni2 is less sure than the known error says. In our repeats of gradients over 0.3 × 10²¹ V/m² that passed our other checks, our DFT code's and VASP's sizes differed by over a quarter at 17 of 48 sites of Ni and 12 of 44 of Ir, against 4% of all others.", "At La, Ni1, Ni2 and Ag, a coarser mesh of k-points may change the gradient by up to a quarter, or by 0.04 × 10²¹ V/m² where it is small.", "Where the asymmetry is near 1, Vzz's sign and axis say little."]}, "run_times": {"this_property": ["Our DFT code, r²SCAN single point with electric field gradients, 2 runs (10 atoms): 26 s (968 k-points) and 47 s (1,960 k-points) on 16 vCPUs (AMD EPYC).", "Our DFT code, r²SCAN single point (10 atoms, 432 k-points): 70 s on 4 vCPUs (AMD EPYC).", "Together these used 24 vCPU-minutes."]}}